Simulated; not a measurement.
{"formula": "Lu2GeO5", "space_group": "P2_1/c", "property": "effective masses", "method": {"name": "r²SCAN without spin–orbit coupling or phonons, as the bare bands' conductivity masses, averaged over each edge's carriers at 300 K", "program": "The DFT code and BoltzTraP2 26.3.1", "known_error": "We have no test on bands as narrow as its holes', whose masses depend strongly on the functional, and whose real carriers often hop as small polarons, while in our tests the electrons' masses of 12 semiconductors were 8% off HSE06's."}, "notes": ["A carrier's mass is the harmonic mean over directions.", "The distance to the next band is the least at one k-point, among the states within 0.1 eV of the edge.", "r²SCAN puts lutetium's filled 4f level too high, so it may form the valence top here or mix into it, where a real crystal's doesn't.", "Coordinates of k are in the reciprocal axes of the conventional cell.", "The remaining notes are on the crystal's structure and ground state.", "The gap in r²SCAN is typically 20 to 30% too narrow, by our tests."], "structure": {"cell": {"a": 9.167, "b": 6.793, "c": 6.652, "beta": 98.05}, "sites": [["Lu", "4e", 0.0324, 0.1193, 0.2262], ["Lu", "4e", 0.3478, 0.1433, 0.9744], ["Ge", "4e", 0.3002, 0.6039, -0.0203], ["O", "4e", 0.1073, 0.648, 0.969], ["O", "4e", 0.1049, 0.1196, 0.9115], ["O", "4e", 0.281, 0.0672, 0.2734], ["O", "4e", 0.3632, 0.0744, 0.6583], ["O", "4e", 0.404, 0.6835, 0.4853]], "relaxed_in": "r²SCAN", "starting_structure": "a calculated one from the Open Quantum Materials Database"}, "values": {"electron_mass_mₑ": 0.44, "electron_masses_by_direction_mₑ": {"at 10° from [101]": 0.42, "along b": 0.44, "at 8° from [10−1]": 0.45}, "electron_density_of_states_mass_mₑ": 0.43, "effective_density_of_conduction_states_at_300_K_per_cm3": 7e+18, "conduction_bottom_at": "Γ", "distance_to_the_next_conduction_band_eV": 1.49, "hole_mass_mₑ": 3.9, "hole_masses_by_direction_mₑ": {"at 7° from the normal to the ab plane": 1.7, "along b": 8.9, "at 7° from a": 13}, "hole_density_of_states_mass_mₑ": 8.5, "effective_density_of_valence_states_at_300_K_per_cm3": 6.2e+20, "valence_top_at": "near k = (0, 0.41, 0)", "distance_to_the_next_valence_band_eV": 0.0}, "ground_state": {"method": "r²SCAN", "program": "dft", "energy_above_hull_meV_per_atom": 13, "magnetic_order": "none"}, "notes_on_the_results": {"notes": ["The valence band comes within 0.02 eV of its top at Γ too."]}, "run_times": {"this_property": ["r²SCAN single point with band energies, 6 runs (32 atoms, 24 k-points): from 16 s (bands at 42 k-points) to 60 s (bands at 320 k-points) on 16 vCPUs (AMD EPYC), summing to 4.3 min.", "r²SCAN single point with band energies (32 atoms, 24 k-points, bands at 1 k-point): 27 s on 4 vCPUs (AMD EPYC).", "BoltzTraP2, band interpolation and Boltzmann transport (32 atoms, 12 bands, 627 irreducible k-points): 18 s on 4 vCPUs (AMD EPYC).", "Together these used 71 vCPU-minutes."]}}